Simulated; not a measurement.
{"formula": "SrAl2GeO6", "space_group": "C2/c", "property": "doping limits", "method": {"name": "r²SCAN supercells of the charged native defects, at one k-point, relaxed in VASP, given their energies by single points in our DFT code, corrected for their size, and set against HSE06's band edges", "program": "VASP 6.6.1 for the supercells' structures, with our DFT code for their energies, our DFT code for the band edges and the permittivity, and pydefect 0.10.1 for the correction", "known_error": "Where two crystals' limits differed by 0.75 eV or more, the one with the lower value had reached the higher measured carrier density in 26 of 26 p-type pairs, mostly against three oxides, and 36 of 47 n-type ones, and in wide gaps the limits can be too hopeful by 0.7 eV or more. Those tests had VASP's energies for the supercells, and not our DFT code's. The cells weren't relaxed again in our DFT code, which would usually change the energies only slightly."}, "notes": ["The limits are from vacancies of Sr, Al, Ge and O; the vacancy of a whole GeO₄ ion; interstitial Sr, Al, Ge and O; the antisites O on Sr, O on Al, O on Ge, Sr on O, Al on O, Al on Sr, Ge on O, Ge on Sr, Ge on Al and Al on Ge. Net charges are in brackets, with any spin. With its electrons paired, each is taken at its usual charges, or, if it has none, at growing charges of both signs, up to one that is too great for it, and beyond 4 only as far as its ions' full charges lead. Unpaired electrons are tried where one of those states has a level for them. A listed state needn't be the defect's stable one anywhere in the gap, and at a high charge may include carriers that the host traps beside it. No molecular ion was calculated as an interstitial. The supercell has 80 atoms, and its images lie 10.2 Å apart. There, at one mean-value k-point, away from Γ, VASP relaxed 158 defect structures with PBEsol, and then, with r²SCAN, each defect's best at each charge that it held. A relaxation stops, often at its first step in the second functional, once it is predicted to gain under 4 meV more in the first or 8 meV in the second, and that gain is counted. One that runs out of steps may have up to 50 meV left. The size correction (after Kumagai and Oba) uses a static permittivity of 6.3 to 8.3 by axis.", "A limit is the Fermi level at which the first of these native defects costs nothing, and says nothing of whether a dopant dissolves or is shallow.", "The remaining notes are on the crystal's structure and ground state.", "The gap in r²SCAN is typically 20 to 30% too narrow, by our tests."], "caution": "Some of these results are doubtful; see the notes after them.", "values": {"host_band_gap_eV": 5.61, "p_type_limit_above_valence_band_eV": 2.23, "n_type_limit_below_conduction_band_eV": 1.14, "growth_for_these_limits": "the best for each doping", "are_only_lower_bounds": true}, "structure": {"cell": {"a": 9.625, "b": 10.931, "c": 5.618, "beta": 110.07}, "sites": [["Sr", "4e", 0, 0.1542, 0.25], ["Al", "8f", 0.2362, 0.08, 0.8419], ["Ge", "4e", 0, 0.6947, 0.25], ["O", "8f", 0.0779, 0.3739, 0.0439], ["O", "8f", 0.1354, 0.2117, 0.698], ["O", "8f", 0.179, 0.0229, 0.0849]], "relaxed_in": "r²SCAN", "starting_structure": "a calculated one from the Alexandria database"}, "ground_state": {"method": "r²SCAN", "program": "our DFT code", "energy_above_hull_meV_per_atom": 60, "magnetic_order": "none"}, "notes_on_the_results": {"notes": ["Aligned by the mean electrostatic potential, HSE06's valence-band top lies 0.83 eV below r²SCAN's, and its conduction-band bottom 0.29 eV above r²SCAN's, whose gap is 4.49 eV with the supercell's settings. The chemical potentials are bounded by the crystal's competing phases, calculated in our DFT code with r²SCAN at 0 K, and by O₂ at 1000 K and 1 bar, with free energies from CODATA and the NIST-JANAF tables. Any lower form of its own formula is ignored. These energies put the crystal 60 meV per atom above its competing phases of other formulas, so it is taken as level with them, which narrows the chemical potentials' range or fixes them. No growth is in equilibrium with so unstable a crystal. Its own atoms' chemical potentials are on average 0.06 eV higher than those that are used, and one element's may be many times that, which could shift a limit either way.", "The formation energies and limits are from single points in our DFT code with r²SCAN, at the same k-point, on the structures that VASP relaxed in that functional. The elements' energies are our DFT code's too, as the chemical potentials are. The structures, the spins and the orbitals that decide which states count are VASP's. So are r²SCAN's own gap and band edges above.", "p-type limit: 2.23 eV, counted from the valence-band top into the gap. With the Fermi level there, Ge on Al (+) costs nothing. This is with chemical potentials, counted from the elements at 0 K, of −5.86 eV for Sr, −6.63 eV for Al, −3.52 eV for Ge and −1.10 eV for O, in equilibrium with O₂ gas at 1000 K and 1 bar, solid SrAl₁₂O₁₉ from the Materials Project, solid Sr₂Al₂GeO₇ (structure by analogy) and solid Sr₃Al₂Ge₄O₁₄ from our own calculations. The limit depends on how stable solid Sr₂Al₂GeO₇ and solid Sr₃Al₂Ge₄O₁₄ really are, for which only a predicted structure was used.", "In that growth, with the Fermi level at the valence-band top, the formation energies, in the order in which the donors would pin it, are −2.23 eV for Ge on Al (+), −2.56 eV for the O vacancy (2+), an uncertain amount for Al on O (5+), an uncertain amount for Al on O (4+, spin 1/2), −1.80 eV for Sr on O (4+), −0.81 eV for interstitial Ge (3+, spin 1/2), −0.71 eV for Al on O (3+), an uncertain amount for Sr on O (3+, spin 1/2), −0.10 eV for interstitial Al (2+, spin 1/2), −0.11 eV for Ge on O (4+), an uncertain amount for Ge on O (5+, spin 1/2), 0.64 eV for Ge on Sr (2+), 1.34 eV for Ge on O (3+, spin 1/2), 1.63 eV for Sr on O (2+), 1.08 eV for Al on Sr (+), 2.54 eV for Ge on O (2+), an uncertain amount for Al on O (2+, spin 1/2), 2.59 eV for Ge on Sr (+, spin 1/2), 6.59 eV for O on Ge (2+), 3.57 eV for interstitial Ge (+, spin 1/2), 5.51 eV for Ge on O (+, spin 1/2), 6.20 eV for O on Al (+), 6.53 eV for Al on O (+) and 6.84 eV for O on Ge (+, spin 1/2). The energy of interstitial Ge (2+) isn't given, since its structure may not be the lowest. The energy of interstitial Ge (4+) isn't given, since its structure may not be the lowest. The energy of interstitial Sr (2+) isn't given, since its structure may not be the lowest. The energy of interstitial Al (3+) isn't given, since its structure may not be the lowest. Where an amount is called uncertain, the potentials at the distant atoms, on which its correction for the supercell's size is aligned, disagree among themselves. Where a defect costs more at a greater charge, by these energies it never takes that charge with the Fermi level in the gap. For the GeO₄ vacancy (4+), a lower form of Sr on O (4+), a lower form of Al on O (5+), a lower form of Ge on O (4+) and Ge on O (6+) there is only a rough estimate from PBEsol, by which each would pin the Fermi level later. Ge on Al (+) has 4 O at 1.77 Å, where Al had 4 O at 1.76 Å.", "n-type limit: 1.14 eV, counted from the conduction-band bottom into the gap. With the Fermi level there, Al on Ge (−) costs nothing. This is with chemical potentials, counted from the elements at 0 K, of −4.11 eV for Sr, −3.99 eV for Al, 0.00 eV for Ge and −2.86 eV for O, in equilibrium with elemental Ge, solid SrAl₁₂O₁₉ from the Materials Project, solid Sr₂Al₂GeO₇ (structure by analogy) and solid Sr₃Al₂Ge₄O₁₄ from our own calculations. The limit depends on how stable solid Sr₂Al₂GeO₇ and solid Sr₃Al₂Ge₄O₁₄ really are, for which only a predicted structure was used.", "In that growth, with the Fermi level at the conduction-band bottom, the formation energies, in the order in which the acceptors would pin it, are −1.14 eV for Al on Ge (−), −1.79 eV for the Sr vacancy (2−), −1.53 eV for O on Sr (4−), −0.47 eV for the Al vacancy (3−), an uncertain amount for O on Al (5−), 0.58 eV for the Ge vacancy (4−), 0.62 eV for O on Sr (3−, spin 1/2), 1.51 eV for O on Al (4−, spin 1/2), 0.49 eV for Ge on Al (−), 1.52 eV for Ge on O (2−), 2.30 eV for the Ge vacancy (3−, spin 1/2), an uncertain amount for Ge on O (4−), 2.03 eV for the Al vacancy (2−, spin 1/2), 3.20 eV for O on Al (3−), 4.51 eV for O on Ge (4−), 2.35 eV for O on Sr (2−), an uncertain amount for Ge on O (3−, spin 1/2), 3.81 eV for Al on O (3−), 5.17 eV for O on Ge (3−, spin 1/2), 1.91 eV for interstitial O (−, spin 1/2), 4.13 eV for Al on O (2−, spin 1/2), 2.46 eV for Ge on O (−, spin 1/2), 5.05 eV for O on Al (2−, spin 1/2), 3.10 eV for the Sr vacancy (−, spin 1/2), 6.42 eV for Sr on O (2−), 7.27 eV for O on Ge (2−), 4.42 eV for Al on O (−), 5.91 eV for O on Sr (−, spin 1/2), 6.14 eV for Sr on O (−, spin 1/2), 8.27 eV for O on Al (−) and 9.46 eV for O on Ge (−, spin 1/2). The energy of interstitial O (2−) isn't given, since its structure may not be the lowest. Where an amount is called uncertain, the potentials at the distant atoms, on which its correction for the supercell's size is aligned, disagree among themselves. Where a defect costs more at a greater charge, by these energies it never takes that charge with the Fermi level in the gap. For O on Ge (6−), a lower form of Sr on O (2−) and Sr on O (4−) there is only a rough estimate from PBEsol, by which each would pin the Fermi level later. Al on Ge (−) has 4 O at 1.73 to 1.76 Å, where Ge had 4 O at 1.73 to 1.76 Å.", "HSE06 often falls short in a gap this wide. DD-RSH-CAM, a hybrid whose exact exchange follows the crystal's screening in r²SCAN, puts the band edges 8.1 eV apart, by our DFT code and without spin–orbit coupling. In oxides that is often 0.5 eV or more too wide. With its edges in place of HSE06's, the same defects would give a p-type limit of 4.02 eV and an n-type limit of 1.86 eV. That can't be trusted across so large a difference, but the limits from HSE06 are probably too hopeful.", "The O vacancy (3+), O on Sr (2+), O on Sr (+), O on Al (3+), O on Al (2+), O on Ge (4+), O on Ge (3+) and Al on Sr (2+) are left out, since each doesn't hold that charge here, and takes electrons from the valence band or from distant atoms. Whether a defect holds a charge was tested only in PBEsol or r²SCAN, so a state that is left out might be held with the Fermi level between r²SCAN's band edge and HSE06's. One of the runs for each of O on Sr (4−) and O on Ge (4−) gave no usable energy, so a cheaper form may have been missed. A hole or an electron in a wide orbital that is made of a band's own states is taken to move with that band's edge from r²SCAN to HSE06. The formation energies above include that change, which is 0.83 eV for the Sr vacancy (−, spin 1/2)."]}, "run_times": {"this_property": ["Our DFT code, r²SCAN single point (20 atoms, 36 k-points): 25 s on 4 vCPUs (Intel Xeon).", "Our DFT code, HSE06 single point (20 atoms, 24 k-points): 62 s on 16 vCPUs (Intel Xeon).", "Our DFT code, r²SCAN single point with band energies (20 atoms, 75 k-points, bands at 4 k-points): 32 s on 4 vCPUs (Intel Xeon).", "Our DFT code, r²SCAN DFPT Γ-point phonons, permittivity and Born charges with their ground state (20 atoms, 36 k-points, further k-points of its own for the field's response): 82 s on 16 vCPUs (Intel Xeon).", "pydefect, finite-size charge corrections, 216 runs: 1 to 4 s each on 4 vCPUs, summing to 8.1 min.", "Our DFT code, r²SCAN DFPT permittivity and Born charges with their ground state (20 atoms, 36 k-points, further k-points of its own for the field's response): 18 s on 16 vCPUs (AMD EPYC).", "Our DFT code, RPA@r²SCAN dielectric matrix at one q-point with its ground state (20 atoms, 2 k-points, 1,158 empty bands, 150 eV screening cutoff): 34 s on 16 vCPUs (Intel Xeon).", "Our DFT code, DD-RSH-CAM single point (20 atoms, 24 k-points): 64 s on 16 vCPUs (Intel Xeon).", "Our DFT code, r²SCAN single point, 61 runs (1 k-point): from 13 s (80 atoms) to 7.9 min (80 atoms, spin-polarised, charged cell) on 4 vCPUs (Intel Xeon), summing to 65 min.", "Its runs, timed or not, include those on the perfect crystal, and any on an element, but not those behind its hull of competing phases."]}}